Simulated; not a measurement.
{"formula": "HgIn2UI6", "space_group": "P1", "property": "magnetic ground state among collinear orders", "method": {"name": "r²SCAN+U (U = 1 eV on uranium)", "program": "dft", "known_error": "On oxides and halides of Ce and uranium we have tested it on only two measured magnets, which are too few to give its error."}, "notes": ["The moments are spins alone, and a site's is that within a sphere whose radius is about 0.4 of its atom's shortest bond.", "A label such as I4 counts that element's sites, in the structure's order.", "The values with spin–orbit coupling rest on a further run, with no atom moved and the spins started along c. All the others leave it out. A small change in an actinide's spin doesn't show that the coupling matters little.", "The moments on uranium are the spins alone, without the orbital moment, which opposes the spin and is usually as large or larger. The real moments on uranium, and their order, may be quite different, or they may vanish.", "In our tests on UO₂, CeO₂ and CeF₃, the gap in r²SCAN+U was about 1 to 3 eV too narrow (against the measured gaps in Chen and Kaltsoyannis, J. Phys. Chem. C 126, 11426, 2022; Lukens et al., Chemical Science, 2023; and Itoh et al., Journal of Luminescence, 2009)."], "caution": "Some of these results are doubtful; see the notes after them.", "structure": {"cell": {"a": 8.178, "b": 8.318, "c": 8.48, "alpha": 83.72, "beta": 62.64, "gamma": 63.08}, "sites": [["Hg", "1a", 0, 0, 0], ["In", "1a", 0.1695, 0.9992, 0.2882], ["In", "1a", 0.3566, 0.5805, 0.9539], ["U", "1a", 0.0786, 0.5061, 0.6156], ["I", "1a", 0.2899, 0.2637, 0.8253], ["I", "1a", 0.3339, 0.7084, 0.5506], ["I", "1a", 0.4168, 0.258, 0.2712], ["I", "1a", 0.727, 0.7407, 0.9559], ["I", "1a", 0.8461, 0.2836, 0.664], ["I", "1a", 0.8779, 0.7629, 0.4099]], "relaxed_in": "r²SCAN+U (U = 1 eV on uranium)", "starting_structure": "a calculated one from the Alexandria database"}, "values": {"magnetic_order": "antiferromagnetic", "kind_of_order_is_decided_in_this_method": false, "net_moment_μB_per_formula_unit": 0.0, "site_moments_μB": {"U": [2.07, -2.07], "I4": [0.04, -0.04], "I6": [0.04, -0.04], "I1": [0.04, -0.04], "I3": [0.04, -0.04]}, "with_spin_orbit": {"sizes_of_spin_moments_μB": {"U": 1.96}}, "without_it_on_the_same_k_points": {"sizes_of_spin_moments_μB": {"U": 2.07}}, "list_of_orders": [{"order": "the ground state's order (spins opposed in none of the U–U pairs at 8.18 Å, all at 8.32 Å and none at 8.48 Å)", "energy_meV_per_magnetic_atom": -6.3}, {"order": "spins opposed in none of the U–U pairs at 8.18 Å, all at 8.32 Å and all at 8.48 Å", "energy_meV_per_magnetic_atom": -5.5}, {"order": "spins opposed in all of the U–U pairs at 8.18 Å, all at 8.32 Å and none at 8.48 Å", "energy_meV_per_magnetic_atom": -4.8}, {"order": "spins opposed in all of the U–U pairs at 8.18 Å, none at 8.32 Å and all at 8.48 Å", "energy_meV_per_magnetic_atom": -3.5}, {"order": "parallel spins", "energy_meV_per_magnetic_atom": 0}]}, "ground_state": {"method": "r²SCAN+U", "program": "dft", "energy_above_hull_meV_per_atom": 79}, "notes_on_the_results": {"notes": ["By their coarse meshes of k-points, the list's energies can be several meV off.", "The crystal's relaxation began in space group R3 with 10 atoms in the primitive cell, and didn't keep that symmetry.", "The magnetic order is undecided, since the lowest states are too close to rank with confidence. One of them has a net moment of 2.0 μB per formula unit, and the values are for another. Spins are parallel out to 8.18 Å, and opposed in all of the U–U pairs at 8.32 Å and in none at 8.48 Å. The spins form alternating (010) layers, 7.4 Å apart. With its spins parallel, the net moment is 2.00 μB per formula unit, which counts the spin outside the spheres too.", "This is the lowest state found from 13 collinear starts. The list's distances and energies, per U, are from rougher runs with fewer k-points, on the structure relaxed from parallel spins. With the full k-points, and relaxed only where that promised a gain, this state lies 0.3 meV per U below parallel spins. Relaxing this order promised next to no gain, so its structure is the one to which the parallel start relaxed. The list leaves out further states, from −1.5 up.", "The electrons with a U may settle in several states, and this is the lowest that a search found in this cell. The orbitals with a U have less symmetry than the starting structure, and the atoms were free to follow. An order of f orbitals can distort a crystal far more here than it really does.", "The ground state's band edges weren't searched for again with spin–orbit coupling, so its gap with that may be too wide."]}}